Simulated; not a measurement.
{"formula": "Ba5Re3O15Cl", "space_group": "P6_3cm", "property": "point defect", "of": {"defect": "La on Ba's site", "site": ["Ba", "4b", "1/3", "2/3", 0]}, "method": {"name": "r²SCAN supercell at one k-point, searched from several starting structures in PBEsol, corrected for its size, and set against HSE06's band edges", "program": "VASP 6.6.1, with our DFT code for the band edges and the permittivity, and pydefect 0.10.1 for the correction"}, "notes": ["Charges from +1 to −1 were calculated, in a supercell of 96 atoms whose images lie 11.0 Å apart. There, at one mean-value k-point, away from Γ, VASP relaxed eleven defect structures with PBEsol, and then, with r²SCAN, the best at each charge that the defect held. A relaxation stops, often at its first step in the second functional, once it is predicted to gain under 4 meV more in the first or 8 meV in the second, and that gain is counted. One that runs out of steps may have up to 50 meV left. The size correction (after Kumagai and Oba) uses a static permittivity of 10.9 to 12.0 by axis. Of two sites it is on the one that is lowest at a charge of +1, by 0.65 eV in PBEsol. Its other charges were started only there, and on another site its levels may differ.", "The band edges are HSE06's, by our DFT code, 4.1 eV apart. Aligned by the mean electrostatic potential, HSE06's valence-band top lies 0.75 eV below r²SCAN's, and its conduction-band bottom 0.34 eV above r²SCAN's, whose gap is 3.01 eV with the supercell's settings. These values leave out spin–orbit coupling, which narrows the ground state's gap by 0.03 eV. Unless it is said below, a deep level stays put while those edges move, so its depth changes by that edge's shift.", "Only the nearest neighbours are listed, so longer bonds may be left out.", "The remaining notes are on the crystal's structure and ground state.", "The gap in r²SCAN is typically 20 to 30% too narrow, by our tests."], "caution": "Some of these results are doubtful; see the notes after them.", "values": {"stable_charges": null, "transition_levels": null}, "structure": {"cell": {"a": 10.963, "c": 7.811}, "sites": [["Ba", "4b", "1/3", "2/3", 0], ["Ba", "6c", 0.2632, 0, 0.2396], ["Re", "6c", 0.3916, 0, 0.7946], ["O", "6c", 0.2965, 0, 0.6165], ["O", "12d", 0.1304, 0.5527, 0.2551], ["O", "12d", 0.1316, 0.3897, 0.9353], ["Cl", "2a", 0, 0, 0.4565]], "relaxed_in": "r²SCAN", "starting_structure": "a calculated one from the Materials Project"}, "ground_state": {"method": "r²SCAN", "program": "our DFT code", "energy_above_hull_meV_per_atom": 0, "magnetic_order": "none"}, "notes_on_the_results": {"notes": ["The defect's levels aren't settled, since at a charge of 0 and −1 a run didn't finish or didn't settle.", "The study goes on without counting those runs of the defect, so none of the numbers below is settled. That leaves no calculated state at a charge of −1, though one there may be stable. It may lie far lower, so any formation energy below may be far too high, and any charge beyond those that were calculated is a guess. As the Fermi level rises through the gap, the defect's charge goes from +1 to 0. (+1/0) lies 2.75 eV above the valence-band top and 1.35 eV below the conduction-band bottom: its electron traps itself on a single Re (one with 5 O neighbours). That comes from the closed shell's own orbital, counted from the band edge, which avoids the self-interaction that spreads such a carrier. This level moves with that edge, so HSE06's shift is no part of its depth.", "At a charge of +1, it has 9 O at 2.51 to 2.64 Å, where Ba had 9 O at 2.72 to 2.78 Å. At a charge of 0 the defect has the trapped electron. 64% of its orbital is on one Re, with 25% in all on three O nearby. The Re's 5 bonds to O, of 1.75 to 1.88 Å, lengthen by between 0.00 and 0.06 Å.", "Formation energy, not settled: −1.45 eV with the Fermi level in mid-gap (−3.50 eV at the valence-band top and −0.75 eV at the conduction-band bottom), under the conditions of growth that favour the defect most, with chemical potentials, counted from the elements at 0 K, of −6.26 eV for La and −4.80 eV for Ba, in equilibrium with solid BaReO₄Cl (structure by analogy), solid LaOCl from the Materials Project, solid La₂ReO₅ from the Materials Project and solid La₃Re₂O₁₀ from the Materials Project. Where the energy is below zero, the defect would form until it had moved the Fermi level.", "At a charge of 0 the defect can capture a hole from the valence-band top, which frees 2.75 eV. Its luminescence isn't settled, since its levels aren't, so these numbers are only for information. The atoms then move, by 3.4 amu^½ Å in mass-weighted distance, and give 0.88 eV to phonons, so the emission peaks at 1.87 eV. Of that relaxation, 0.26 eV is the correction for the cell's size, mostly for the ions' polarisation beyond it. The motion and its forces are only those within the cell. By the forces that set off that motion, the phonons' mean energy is 69 meV, and so the Huang–Rhys factor is 13. That makes the band 0.58 eV wide at half its height in the cold, and 0.62 eV at 300 K. The two states' parabolas cross 0.99 eV up, which is the classical barrier to capture without light. Any error in HSE06's gap passes into these energies.", "At a charge of 0 and −1 at least one starting structure didn't settle, or rearranged the whole cell, and is left out. Where La has a partly filled d or f shell, its levels are less sure, since r²SCAN misplaces such a shell."], "on_the_method": {"known_error": "Twenty donors' levels were 0.15 eV from measured ones on average, but the seven deeper than 0.1 eV were 0.4 off and the worst 1.4; formation energies were 0.5 eV off for Schottky and Frenkel pairs, nearly all in halides, and a like calculation of neutral oxygen vacancies was 0.8 eV off."}}, "run_times": {"this_property": ["Our DFT code, r²SCAN single point (48 atoms, 3×3×3 k-mesh): 29 s on 4 vCPUs (AMD EPYC 9R45).", "Our DFT code, HSE06 single point with band energies (48 atoms, 12 k-points, bands at 1 k-point): 3.5 min on 32 vCPUs (Intel Xeon).", "Our DFT code, r²SCAN single point with band energies (48 atoms, 36 k-points, bands at 4 k-points): 27 s on 16 vCPUs (Intel Xeon).", "Our DFT code, r²SCAN DFPT Γ-point phonons, permittivity and Born charges with their ground state (48 atoms, 3×3×3 k-mesh, further k-points of its own for the field's response): 11 s on one H100 GPU.", "pydefect, finite-size charge corrections, 13 runs: 2 to 4 s each on 4 vCPUs (AMD EPYC), summing to 40 s.", "Its runs, timed or not, include those on the perfect crystal, and any on an element, but not those behind its hull of competing phases."]}}